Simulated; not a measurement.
{"material": "amorphous Ti₅₁Al₃₁Nb₁₈ oxide", "nominal_atomic_percent": {"Al": 10.56, "Nb": 6.13, "O": 65.93, "Ti": 17.38}, "how_its_cells_were_made": "The learned potential PET-MAD-S 1.6 cooled 6 melts of about 98 atoms (starting temperature 3000 to 3500 K) at 67 to 78 K/ps, with its pressure corrected to DFT's, to 45% of their starting temperature, and then to 300 K in a few ps. VASP, in r²SCAN+rVV10 without spin, then relaxed each glass's atoms and volume at 0 K. Springs kept the hot anions from pairing. So fast a quench leaves more disorder than a real glass has, and the composition may really crystallise or unmix.", "cell": "Number 1 of 6. One cell's values scatter about the glass's.", "atoms_in_the_cell": {"Al": 10, "Nb": 6, "O": 64, "Ti": 17}, "structure": {"method": "A learned potential's quench, last relaxed in r²SCAN+rVV10 by our DFT code.", "cubic_cell_side_angstrom": 10.315, "positions_angstrom": {"Al": [[5.68, 6.57, 0.25], [9.46, 4.24, 9.67], [5.28, 5.08, 4.69], [2.38, 3.94, 3.69], [10.23, 5.3, 2.18], [2.73, 7.21, 0.28], [7.29, 1.08, 1.64], [3.71, 1.63, 8.54], [6.3, 1.58, 6.04], [7.92, 9.26, 7.09]], "Nb": [[3.11, 4.86, 6.96], [0.44, 8.7, 1.83], [6.47, 3.66, 8.86], [3.59, 3.82, 0.2], [3.41, 7.27, 3.69], [6.46, 8.62, 2.59]], "O": [[1.26, 2.76, 2.72], [9.36, 5.96, 9.29], [10.21, 3.96, 0.94], [2.96, 2.16, 4.36], [1.24, 5.75, 7.18], [1.98, 4.15, 5.54], [5.28, 4.9, 10.22], [2.12, 8.92, 0.77], [6.39, 6.95, 1.79], [9.35, 9.3, 5.83], [3.24, 6.82, 1.96], [5.22, 9.1, 7.82], [9.93, 9.26, 3.46], [3.13, 3.63, 8.31], [3.57, 3.53, 2.07], [1.59, 0.15, 5.14], [2.59, 2.09, 10.14], [7.36, 10.09, 8.68], [1.52, 7.38, 9.3], [5.18, 1.22, 4.62], [4.41, 7.74, 10.16], [4.69, 4.26, 6.16], [2.63, 5.32, 0.05], [9.84, 1.36, 6.32], [7.72, 2.27, 5.02], [5.86, 3.72, 3.6], [1.1, 8.6, 6.89], [2.44, 0.94, 7.39], [4.08, 0.13, 9.72], [6.77, 7.48, 9.5], [4.73, 8.76, 3.09], [0.85, 0.56, 1.59], [9.92, 6.95, 4.58], [7.81, 3.65, 10.04], [9.05, 8.35, 8.29], [6.55, 9.76, 0.91], [0.12, 0.23, 8.78], [7.07, 5.29, 5.03], [7.51, 0.09, 3.12], [7.03, 7.7, 6.68], [9.72, 3.45, 8.13], [5.7, 1.81, 1.69], [0.43, 6.87, 1.61], [9.15, 6.3, 6.76], [8.76, 1.16, 0.57], [2.02, 6.98, 5.08], [7.21, 0.07, 5.96], [6.76, 5.27, 7.97], [9.46, 4.1, 5.24], [3.88, 9.19, 5.61], [8.16, 2.61, 2.38], [9.94, 1.4, 3.66], [3.3, 0.75, 2.36], [8.63, 5.14, 2.88], [3.66, 5.24, 3.92], [9.26, 8.87, 0.72], [7.15, 2.57, 7.41], [5.01, 2.57, 9.44], [7.5, 8.05, 4.06], [5.06, 6.91, 4.88], [3.91, 6.6, 7.36], [4.75, 1.41, 7.02], [1.02, 5.08, 3.51], [1.95, 8.68, 3.36]], "Ti": [[0.5, 5.44, 5.4], [1.59, 1.07, 3.44], [2.7, 0.41, 0.73], [9.91, 2.18, 1.88], [8.97, 2.9, 6.6], [3.58, 0.7, 5.68], [8.08, 6.8, 5.23], [7.81, 3.86, 3.82], [8.93, 10.02, 9.66], [7.94, 6.66, 8.31], [5.55, 9.22, 9.54], [0.78, 8.46, 4.91], [4.89, 7.89, 6.51], [8.66, 0.3, 4.59], [0.8, 0.17, 7.08], [4.75, 2.22, 3.07], [0.39, 7.2, 8.06]]}}, "density": {"method": "The volume that VASP's r²SCAN+rVV10 gave after the learned potential's quench.", "known_error": "It was 4% from the measured density (root mean square) in 45 oxide glasses and dense films.", "g_per_cm3": 4.03}, "thermal_conductivity": {"method": "Calculated by the harmonic theory of Allen and Feldman, in r²SCAN+rVV10 without spin, by our plane-wave PAW DFT code. That relaxed the cell's atoms again at its volume, to 0.003 eV/Å, and found its force constants by perturbation theory, at 500 eV and Γ. They were interpolated to 4×4×4 wavevectors, with the long-ranged forces of the Born charges. A mode's diffusivity sums its couplings to the others by the heat flux, and we gave that sum's delta function a Gaussian's standard deviation of 1.4 meV, which is four spacings of the lower half of the modes. The modes have Bose–Einstein statistics, and the structure is frozen at every temperature. Anharmonicity, the long free paths of sound waves, any electrons' heat and a film's interfaces are left out.", "known_error": "It usually reads low, and it failed its check on films. For about 55 bulk oxide glasses at room temperature, it gave a median 0.8 of the measured value, and 0.65 to 1.1 for eight in ten. About a quarter of those were measured as diffusivities, which we multiplied by our own heat capacities. For 19 oxide and nitride films the median was 0.8 too, but that range was 0.5 to 1.6, and it predicted the changes between one laboratory's films no better than assuming none. In–Zn and In–Ga–Zn oxides read 0.45 to 0.75, and no oxide of Hf or Zr could be checked. Other temperatures are nearly unchecked, and the cold values can be much lower still, as Si₃N₄'s was at 100 K.", "at_300_k_w_per_m_k": 1.13, "along_x_y_and_z_at_300_k_w_per_m_k": [1.13, 1.13, 1.14], "by_temperature_w_per_m_k": {"100 K": 0.475, "150 K": 0.717, "200 K": 0.9, "250 K": 1.03, "300 K": 1.13, "400 K": 1.26, "500 K": 1.33, "600 K": 1.37}}, "dielectric_response": {"method": "Perturbation theory in r²SCAN+rVV10 by our DFT code, on a shifted 2×2×2 mesh, with the ions' part from the harmonic modes at Γ. One soft mode can dominate that part in a cell.", "known_error": "These weren't themselves checked against measurements. In 356 oxide cells both constants were a median 2% above those of a method in VASP, whose static constant erred by about 25% against measured oxides. That one was 1.6 to 1.8 times too high for five of nine films with much La or Zr, and only 0.4 to 0.6 of the four highest measured constants, those of Nb₂O₅, SrTa₂O₆, LaLuO₃ and a bismuth borate.", "electronic_dielectric_constant": 4.7, "static_dielectric_constant": 19.8, "mean_born_charges_e": {"Al": 3.35, "Nb": 5.65, "O": -2.36, "Ti": 4.91}}, "run_times": ["r²SCAN+rVV10 relaxation, perturbation theory with a field and Allen–Feldman sums in our DFT code (97 atoms): 456 s on 16 vCPUs (AMD EPYC)."]}